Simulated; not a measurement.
{"material": "amorphous Er₂Si₂O₇ on GaN", "family": "amorphous insulators on GaN and silicon carbide", "design": {"channel": "GaN", "host": "Er", "guest": "Si", "share": 0.5, "nitrogen": 0}, "what": "one cell of amorphous Er₂Si₂O₇", "formula": "Er20O70Si20", "method": "Quenched from the melt with the learned potential PET-MAD, which also gave the vibrations, and relaxed with its cell in r²SCAN (our DFT code). The gap with vibrations is from one snapshot, so its difference from the gap at rest is noisy. A gap is at Γ. It passes over one filled level for every 20 anions, and up to as many empty ones that are spread over fewer than ten atoms. The optical permittivity is from r²SCAN in VASP.", "check_against_measurements": {"summary": "Barriers for holes were compared with 18 photoemission values from three groups, mostly of simple oxides on GaN. A change of insulator within one group's values was 0.63 eV off, against 1.03 eV for predicting no change, but among the metal oxides alone it was hardly better than predicting no change. Barriers for electrons failed the same check (1.6 eV off, no better than no change), and oxynitrides, the interface's own dipole and the other properties are unchecked.", "properties": {"barrier for holes": {"bar": "missed, with an error in a change of 0.63 eV, where 0.5 was allowed and predicting no change gives 1.03", "least_change_taken_as_resolved": "0.65 eV"}}, "failed": {"barrier for electrons": "an error in a change of 1.63 eV, against a bar of 0.50 and 1.60 for predicting no change"}}, "known_limit": "Against 12 measured cases on GaN and SiC, ten of this method's conduction edges were within about 0.8 eV, as often high as low. MgO's was about 3 eV too low, and that of an oxide of Al and Ti 1.5 eV too high. So a change in the barrier for electrons between insulators was no better than predicting none. Where our DFT code holds a lanthanide's 4f shell in the core, it uses pslibrary's PAW files with an added f projector. That projector was set by agreement with VASP, so a repeat in VASP isn't wholly independent.", "caveats": ["The learned potential treated Er as Y. DFT has Er with its 4f shell in the core, so the edges leave out any 4f levels.", "By our own rule, a cell is partly crystallised if its cations' strongest Bragg peak is over half a perfect crystal's. Glassy ones have 0.15 to 0.4 of it, and some lie between.", "The hybrid's gaps of these glasses can miss those of real films by about 2 eV either way. Silica's is 9.9 eV against a measured 8.9 (Afanas'ev and Stesmans, 2000), and MgO's barriers on GaN are 2.3 eV for holes and 0.1 for electrons, against a measured 1.2 and 2.8 (Supardan and colleagues, 2019)."], "quench_ps": 13.8, "partly_crystallised": false, "density_g_cm3": 5.571, "optical_permittivity_zz": 2.968, "gap_ev": {"r2scan": 4.597, "hse06": 5.668, "dielectric_dependent_pbe0": 7.253, "dielectric_dependent_pbe0_with_vibrations": 7.215}, "cations": {"Er": {"anions_around": 6.75, "median_bond_angstrom": 2.294}, "Si": {"anions_around": 4.0, "median_bond_angstrom": 1.629}}, "largest_force_left_ev_angstrom": 0.032, "structure_from_learned_potential": {"lattice_angstrom": [[11.548, 0.0, 0.0], [0.0, 11.548, 0.0], [0.0, 0.0, 11.548]], "sites_fractional": [["O", 0.5705, 0.714, 0.4886], ["Er", 0.0859, 0.8446, 0.1276], ["O", 0.3066, 0.4229, 0.5873], ["O", 0.1003, 0.1652, 0.168], ["Er", 0.1754, 0.9768, 0.8324], ["O", 0.027, 0.1936, 0.5617], ["Er", 0.9784, 0.4948, 0.3315], ["O", 0.4995, 0.0165, 0.5698], ["O", 0.3428, 0.4209, 0.3215], ["Si", 0.8203, 0.8881, 0.3018], ["O", 0.0812, 0.7886, 0.8422], ["Si", 0.6082, 0.822, 0.9097], ["O", 0.78, 0.585, 0.1198], ["Si", 0.8572, 0.6951, 0.1554], ["O", 0.7179, 0.3686, 0.0032], ["O", 0.3669, 0.6448, 0.3182], ["O", 0.5917, 0.156, 0.7537], ["Si", 0.0291, 0.463, 0.8551], ["Er", 0.0511, 0.2328, 0.7575], ["O", 0.5055, 0.4949, 0.5126], ["O", 0.7495, 0.9926, 0.2328], ["Er", 0.6355, 0.45, 0.1523], ["Er", 0.4121, 0.0416, 0.3906], ["O", 0.9066, 0.179, 0.0521], ["Si", 0.5769, 0.0626, 0.8593], ["O", 0.5228, 0.0455, 0.1796], ["O", 0.8705, 0.7606, 0.6375], ["O", 0.6653, 0.8613, 0.0326], ["Er", 0.2619, 0.3037, 0.4322], ["Si", 0.4483, 0.4156, 0.6128], ["O", 0.8803, 0.1953, 0.375], ["O", 0.6689, 0.7107, 0.8509], ["Si", 0.7945, 0.4423, 0.5754], ["O", 0.9558, 0.8924, 0.2743], ["O", 0.2645, 0.6299, 0.8671], ["Si", 0.7708, 0.2728, 0.3234], ["O", 0.3565, 0.8555, 0.4234], ["Si", 0.134, 0.5292, 0.0764], ["O", 0.4727, 0.4535, 0.7464], ["Si", 0.9741, 0.2652, 0.456], ["O", 0.2406, 0.8457, 0.9768], ["Er", 0.0679, 0.7552, 0.3931], ["Si", 0.1983, 0.0931, 0.2438], ["O", 0.1013, 0.4309, 0.7401], ["O", 0.8507, 0.9324, 0.8524], ["O", 0.2098, 0.1466, 0.7291], ["O", 0.8218, 0.3838, 0.2516], ["Si", 0.5959, 0.5828, 0.4488], ["Si", 0.8734, 0.8794, 0.5534], ["O", 0.7652, 0.7715, 0.2396], ["O", 0.2815, 0.9389, 0.6772], ["O", 0.4306, 0.8264, 0.2079], ["O", 0.6015, 0.5724, 0.3052], ["Er", 0.8109, 0.9949, 0.0311], ["O", 0.44, 0.0589, 0.8963], ["O", 0.3949, 0.6796, 0.6912], ["O", 0.8629, 0.1539, 0.7778], ["O", 0.0073, 0.8906, 0.5164], ["O", 0.9015, 0.3843, 0.4954], ["O", 0.2044, 0.7899, 0.2667], ["O", 0.1077, 0.1527, 0.9297], ["O", 0.3021, 0.135, 0.5123], ["O", 0.9364, 0.3554, 0.8733], ["Er", 0.401, 0.949, 0.0585], ["O", 0.1575, 0.5663, 0.3606], ["O", 0.0297, 0.4722, 0.15], ["Er", 0.7331, 0.2769, 0.8402], ["Si", 0.2784, 0.5373, 0.2899], ["Er", 0.4686, 0.6085, 0.8595], ["O", 0.1267, 0.4505, 0.9601], ["O", 0.252, 0.5314, 0.1495], ["O", 0.6748, 0.107, 0.9498], ["O", 0.0794, 0.6565, 0.6045], ["O", 0.4767, 0.7898, 0.9509], ["O", 0.0096, 0.9884, 0.0391], ["Er", 0.4539, 0.8235, 0.5919], ["Si", 0.9413, 0.6412, 0.5897], ["Er", 0.2333, 0.5733, 0.6794], ["Si", 0.635, 0.0822, 0.2505], ["O", 0.9589, 0.579, 0.8742], ["O", 0.478, 0.2782, 0.5867], ["O", 0.3067, 0.1732, 0.284], ["O", 0.2415, 0.9949, 0.1503], ["O", 0.1198, 0.6676, 0.0366], ["O", 0.1518, 0.0302, 0.3601], ["O", 0.9739, 0.6741, 0.2314], ["O", 0.875, 0.5344, 0.6529], ["O", 0.8945, 0.781, 0.0483], ["Er", 0.5796, 0.7138, 0.1624], ["Er", 0.6348, 0.1748, 0.5571], ["Er", 0.1457, 0.0309, 0.555], ["Si", 0.0384, 0.1265, 0.0472], ["O", 0.7204, 0.5293, 0.4965], ["O", 0.695, 0.2079, 0.2193], ["O", 0.5344, 0.5693, 0.0548], ["O", 0.6045, 0.9292, 0.8156], ["O", 0.0758, 0.3258, 0.3816], ["O", 0.7924, 0.8803, 0.4385], ["Er", 0.8926, 0.3674, 0.0646], ["Er", 0.8756, 0.7378, 0.8555], ["O", 0.6861, 0.3017, 0.4269], ["O", 0.0247, 0.0132, 0.7246], ["Er", 0.3875, 0.1208, 0.6847], ["Si", 0.8874, 0.0203, 0.7505], ["Si", 0.339, 0.781, 0.3046], ["Si", 0.1816, 0.7281, 0.9198], ["O", 0.8198, 0.9852, 0.6298], ["O", 0.6015, 0.0836, 0.3852], ["O", 0.7371, 0.3454, 0.6578], ["O", 0.9263, 0.6392, 0.4505]]}, "structure_after_r2scan": {"lattice_angstrom": [[11.243, -0.037, -0.139], [-0.037, 11.62, 0.051], [-0.139, 0.051, 11.471]], "sites_fractional": [["O", 0.5721, 0.7141, 0.4883], ["Er", 0.0907, 0.8426, 0.1301], ["O", 0.2948, 0.418, 0.5751], ["O", 0.1049, 0.1695, 0.1603], ["Er", 0.1846, 0.9782, 0.8275], ["O", 0.0334, 0.1985, 0.5616], ["Er", 0.9722, 0.4975, 0.3317], ["O", 0.5057, 0.0219, 0.5707], ["O", 0.3394, 0.4196, 0.3253], ["Si", 0.823, 0.886, 0.3016], ["O", 0.0779, 0.7941, 0.8393], ["Si", 0.6054, 0.8242, 0.9061], ["O", 0.7702, 0.5912, 0.1191], ["Si", 0.8559, 0.6968, 0.1539], ["O", 0.7226, 0.3661, 0.0043], ["O", 0.3646, 0.6451, 0.3429], ["O", 0.589, 0.1587, 0.7586], ["Si", 0.0322, 0.462, 0.8591], ["Er", 0.0564, 0.2334, 0.7576], ["O", 0.4986, 0.4979, 0.51], ["O", 0.7553, 0.9937, 0.2318], ["Er", 0.6361, 0.4524, 0.144], ["Er", 0.4183, 0.046, 0.3935], ["O", 0.904, 0.1718, 0.0423], ["Si", 0.5742, 0.0627, 0.8626], ["O", 0.5181, 0.036, 0.1904], ["O", 0.8724, 0.7582, 0.6399], ["O", 0.6602, 0.864, 0.0324], ["Er", 0.2551, 0.2976, 0.4254], ["Si", 0.4393, 0.4159, 0.6067], ["O", 0.8711, 0.1956, 0.3807], ["O", 0.6702, 0.7159, 0.8489], ["Si", 0.7923, 0.4413, 0.5766], ["O", 0.9618, 0.8858, 0.2768], ["O", 0.2634, 0.6339, 0.8649], ["Si", 0.7612, 0.2745, 0.3243], ["O", 0.3709, 0.8636, 0.4192], ["Si", 0.133, 0.5346, 0.0809], ["O", 0.4484, 0.4634, 0.7404], ["Si", 0.9717, 0.2678, 0.456], ["O", 0.2408, 0.8479, 0.9778], ["Er", 0.0685, 0.7505, 0.3965], ["Si", 0.2005, 0.0949, 0.2423], ["O", 0.1054, 0.4269, 0.7454], ["O", 0.852, 0.9331, 0.853], ["O", 0.214, 0.1481, 0.7289], ["O", 0.8172, 0.3834, 0.2508], ["Si", 0.5911, 0.5842, 0.4441], ["Si", 0.8757, 0.8762, 0.5543], ["O", 0.763, 0.7734, 0.2357], ["O", 0.2844, 0.9454, 0.6718], ["O", 0.4311, 0.8088, 0.2011], ["O", 0.5961, 0.5746, 0.2991], ["Er", 0.8123, 0.9886, 0.0309], ["O", 0.4362, 0.0545, 0.9026], ["O", 0.393, 0.6892, 0.6872], ["O", 0.8653, 0.1533, 0.7719], ["O", 0.0125, 0.8873, 0.5173], ["O", 0.9004, 0.3853, 0.4964], ["O", 0.2055, 0.7895, 0.2741], ["O", 0.1095, 0.1433, 0.9242], ["O", 0.3047, 0.1364, 0.5112], ["O", 0.9395, 0.3529, 0.8806], ["Er", 0.402, 0.9418, 0.0622], ["O", 0.1515, 0.5647, 0.3682], ["O", 0.0247, 0.4752, 0.1505], ["Er", 0.7401, 0.2712, 0.8445], ["Si", 0.2768, 0.5389, 0.3021], ["Er", 0.4658, 0.6136, 0.8554], ["O", 0.1341, 0.4542, 0.9663], ["O", 0.2521, 0.5443, 0.1599], ["O", 0.6776, 0.1045, 0.9535], ["O", 0.0845, 0.6538, 0.6064], ["O", 0.4724, 0.7877, 0.9462], ["O", 0.0102, 0.9849, 0.046], ["Er", 0.463, 0.8266, 0.5903], ["Si", 0.9422, 0.6391, 0.5918], ["Er", 0.2391, 0.5661, 0.6791], ["Si", 0.6378, 0.0788, 0.2535], ["O", 0.9627, 0.5797, 0.8699], ["O", 0.4794, 0.2817, 0.5902], ["O", 0.3128, 0.1745, 0.2832], ["O", 0.244, 0.992, 0.1557], ["O", 0.1182, 0.6712, 0.0357], ["O", 0.1468, 0.0417, 0.3602], ["O", 0.9745, 0.6723, 0.2326], ["O", 0.8749, 0.5326, 0.6549], ["O", 0.8943, 0.7813, 0.0461], ["Er", 0.5828, 0.7081, 0.1512], ["Er", 0.6369, 0.1803, 0.5604], ["Er", 0.1457, 0.0346, 0.5537], ["Si", 0.04, 0.1212, 0.0422], ["O", 0.7174, 0.5272, 0.4942], ["O", 0.69, 0.2063, 0.2169], ["O", 0.5319, 0.5665, 0.0436], ["O", 0.6003, 0.9321, 0.8125], ["O", 0.0685, 0.3275, 0.3733], ["O", 0.7916, 0.8753, 0.4373], ["Er", 0.8975, 0.3526, 0.0721], ["Er", 0.8802, 0.7395, 0.8545], ["O", 0.6751, 0.3061, 0.4255], ["O", 0.029, 0.0132, 0.7218], ["Er", 0.3903, 0.1221, 0.6807], ["Si", 0.8893, 0.0194, 0.7493], ["Si", 0.3453, 0.7788, 0.3089], ["Si", 0.1802, 0.7311, 0.918], ["O", 0.8194, 0.9813, 0.6277], ["O", 0.6123, 0.0842, 0.3902], ["O", 0.7366, 0.3433, 0.6605], ["O", 0.9236, 0.6384, 0.4514]]}, "run_times": ["r²SCAN and HSE06 on the channel's crystal in our DFT code (4 atoms): 11 s on 16 vCPUs (Intel Xeon).", "melt, quench and vibrations of the glass with PET-MAD, 6 runs (110 atoms): 1,765 to 1,879 s each on 4 vCPUs (AMD EPYC).", "r²SCAN relaxation of the glass in our DFT code, 6 runs (110 atoms): 159 to 420 s each on 16 vCPUs (AMD EPYC, Intel Xeon).", "levels of the glass in our DFT code, once with HSE06 and twice with dielectric-dependent PBE0, 6 runs (110 atoms): 327 to 532 s each on 16 vCPUs (AMD EPYC, Intel Xeon).", "melt and quench of the insulator on the channel with PET-MAD, 10 runs (287 atoms): 1,208 to 2,146 s each on 16 vCPUs (AMD EPYC, Intel Xeon).", "r²SCAN relaxation of the stack in our DFT code, 10 runs (377 atoms): 475 to 1,125 s each on 16 vCPUs (AMD EPYC, Intel Xeon)."]}